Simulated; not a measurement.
{"series": "Reduction of Ge(IV) with 1 × L, at a net charge of −1, to Ge(II), with a proton for each electron", "what_changes": "the ligand L", "about": "These values are gathered from the members' own records, and the series may have further members that aren't given here. A pair of members is compared in the methods that have both. The methods disagree on it if two put it in opposite orders, each by more than any stated margin, and it's otherwise too close to tell if one is within that margin. Signs are counted likewise. A percentage is null where the mean size is within the margin. Agreement between methods doesn't show that they're right.", "quantities": [{"quantity": "standard potential against the hydrogen electrode, in V, with no outer waters", "methods_and_checks": ["Single points in def2-TZVPD and SMD water, with any CCSD(T) in a local approximation (DLPNO) and near its basis limit, on B3LYP-D4's structures and vibrations of the lowest forms that a learned potential proposed, at 25 °C. Each species' form was chosen by ωB97M-V, allowing for outer waters, and so needn't be its lowest without them, or in another method. Against 76 potentials that were measured, or follow from measured constants, ωB97M-V's values with no outer waters were 0.47 V off on average (83% of their mean size), with a mean error of +0.43. The other methods' average misses were: PBE0-D3(BJ) 0.36, r²SCAN-D4 0.27, LC-ωPBE-D3(BJ) 0.44, CCSD(T) 0.29 (on 12). Between like-charged cases that differ only in the ion or the ligand, the 104 changes were off by 29% of their measured mean size, and 99% of the 83 of 0.2 V or more had the right sign. Within one oxidation state, the 46 changes were off by 18% of their measured mean size, and 100% of the 35 of 0.2 V or more had the right sign. The check of ωB97M-V, whose marks were 0.3 V, 50% and 85%, was missed."], "members": [{"member": "chloride", "note": "[GeCl(OH)₄]⁻ + 2 H⁺ + 2 e⁻ ⇌ [GeCl(OH)₂]⁻ + 2 H₂O.", "ωB97M-V": -0.12, "PBE0-D3(BJ)": -0.11, "r²SCAN-D4": -0.23, "LC-ωPBE-D3(BJ)": -0.21, "CCSD(T)": -0.06}, {"member": "fluoride", "note": "[GeF(OH)₄]⁻ + 2 H⁺ + 2 e⁻ ⇌ [GeF(OH)₂]⁻ + 2 H₂O.", "ωB97M-V": -0.13, "PBE0-D3(BJ)": -0.12, "r²SCAN-D4": -0.25, "LC-ωPBE-D3(BJ)": -0.21, "CCSD(T)": -0.08}], "agreement": {"margin": 0.05, "all methods": {"on_each_member's_sign": {"agree": 2, "disagree": 0}, "on_each_pair's_order": {"agree": 0, "disagree": 0, "too_close_to_tell": 1}}, "PBE0-D3(BJ) against ωB97M-V": {"on_each_member's_sign": {"agree": 2, "disagree": 0}, "on_each_pair's_order": {"agree": 0, "disagree": 0, "too_close_to_tell": 1}, "mean_difference": 0.01, "mean_absolute_difference_as_percent_of_the_mean_size": 8.0, "mean_absolute_difference_in_changes_between_members_as_percent_of_their_mean_size": null}, "r²SCAN-D4 against ωB97M-V": {"on_each_member's_sign": {"agree": 2, "disagree": 0}, "on_each_pair's_order": {"agree": 0, "disagree": 0, "too_close_to_tell": 1}, "mean_difference": -0.115, "mean_absolute_difference_as_percent_of_the_mean_size": 92.0, "mean_absolute_difference_in_changes_between_members_as_percent_of_their_mean_size": null}, "LC-ωPBE-D3(BJ) against ωB97M-V": {"on_each_member's_sign": {"agree": 2, "disagree": 0}, "on_each_pair's_order": {"agree": 0, "disagree": 0, "too_close_to_tell": 1}, "mean_difference": -0.085, "mean_absolute_difference_as_percent_of_the_mean_size": 68.0, "mean_absolute_difference_in_changes_between_members_as_percent_of_their_mean_size": null}, "CCSD(T) against ωB97M-V": {"on_each_member's_sign": {"agree": 2, "disagree": 0}, "on_each_pair's_order": {"agree": 0, "disagree": 0, "too_close_to_tell": 1}, "mean_difference": 0.055, "mean_absolute_difference_as_percent_of_the_mean_size": 44.0, "mean_absolute_difference_in_changes_between_members_as_percent_of_their_mean_size": null}}}]}